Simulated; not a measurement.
{"formula": "Zn2SnO4", "space_group": "P4_122", "property": "Seebeck coefficient against doping and temperature", "of": {"carriers": "electrons"}, "method": {"name": "Boltzmann equation at a constant relaxation time, on r²SCAN's bands with spin–orbit coupling", "program": "The DFT code and BoltzTraP2 26.3.1", "known_error": "In our only tests with gaps over 1 eV in r²SCAN, on three oxides and TiCoSb, whose gaps reach 2.2 eV, it fell short of all 14 measured coefficients, typically by a third. Our checks add no k-points between the lines that a note describes, so a value can occasionally be off by several times what they show, above all where many bands cross near an edge, as in a supercell."}, "notes": ["Each mass is that of one parabolic band with as many electrons and the same conductivity or Seebeck coefficient.", "The values without an axis are for grains of all orientations side by side.", "While one sign of carrier conducts, the coefficient depends on how the relaxation time changes with energy, and not on its length. The second set of values has scattering in proportion to the density of states, which in doped crystals missed measurements by more, nearly always falling short, and sometimes had the wrong sign.", "The highest power factor is sought among the dopings of 10¹⁷ to 10²¹ per cm³ that give the coefficient the carriers' own sign, and leave the Fermi level within 0.5 eV of the gap.", "Doping only moves the Fermi level in the static crystal's bands, which is crude at 10²¹ per cm³. Phonon drag and polarons are left out, and whether the crystal can be so doped or so heated isn't calculated.", "The remaining notes are on the crystal's structure and ground state.", "The gap of an oxide of Zn, Cd, In or tetravalent Sn in r²SCAN is often half the real one."], "values": {"net_doping_per_cm3": [1e+18, 1e+19, 1e+20, 1e+21], "seebeck_coefficient_microvolt_per_K": {"300 K": [-313, -135, -36, null], "600 K": [-403, -212, -70, null], "900 K": [-457, -263, -101, null]}, "seebeck_coefficient_with_scattering_by_density_of_states_microvolt_per_K": {"300 K": [-268, null, -19, null], "600 K": [-354, -167, -40, null], "900 K": [-405, -213, -62, null]}, "seebeck_coefficient_by_axis_microvolt_per_K": {"a": {"300 K": [-314, -135, -36, null], "600 K": [-403, -212, -70, null], "900 K": [-457, -263, -101, null]}, "c": {"300 K": [null, null, -36, null], "600 K": [-402, -212, -70, null], "900 K": [-457, -263, -101, null]}}, "conductivity_over_relaxation_time_1e18_per_ohm_m_s": {"300 K": [0.11, 1.1, 9.8, null], "600 K": [0.11, 1.1, 9.7, null], "900 K": [0.1, 1.0, 9.5, null]}, "conductivity_over_relaxation_time_by_axis_1e18_per_ohm_m_s": {"a": {"300 K": [0.11, 1.1, 9.8, null], "600 K": [0.11, 1.1, 9.7, null], "900 K": [0.1, 1.0, 9.5, null]}, "c": {"300 K": [null, 1.1, 9.7, null], "600 K": [0.11, 1.1, 9.6, null], "900 K": [0.1, 1.0, 9.4, null]}}, "fermi_level_above_the_conduction_band_bottom_eV": {"300 K": [-0.03, 0.06, 0.3, null], "600 K": [-0.11, 0.03, 0.29, null], "900 K": [-0.22, -0.02, 0.27, null]}, "conductivity_mass_in_electron_masses": {"300 K": [0.25, 0.25, 0.29, null], "600 K": [0.26, 0.26, 0.29, null], "900 K": [0.27, 0.27, 0.3, null]}, "seebeck_mass_in_electron_masses": {"300 K": [0.24, 0.24, 0.26, null], "600 K": [0.25, 0.25, 0.26, null], "900 K": [0.25, 0.25, 0.26, null]}, "highest_power_factor_over_relaxation_time_1e10_W_per_m_K2_s": {"300 K": 2.0, "600 K": 5.6, "900 K": 10}, "doping_at_that_power_factor_per_cm3": {"300 K": 1e+19, "600 K": 3e+19, "900 K": 6e+19}, "seebeck_coefficient_at_that_power_factor_microvolt_per_K": {"300 K": -132, "600 K": -133, "900 K": -135}, "gap_of_these_bands_eV": 2.01}, "structure": {"cell": {"a": 6.133, "c": 8.616}, "sites": [["Zn", "4a", 0, 0.2248, 0], ["Zn", "4c", 0.2539, 0.2539, 0.375], ["Sn", "4b", 0.5, 0.2339, 0], ["O", "8d", 0.0103, 0.2553, 0.756], ["O", "8d", 0.2574, 0.4775, 0.9901]], "relaxed_in": "r²SCAN", "starting_structure": "a calculated one from the Alexandria database"}, "ground_state": {"method": "r²SCAN", "program": "dft", "energy_above_hull_meV_per_atom": 8, "magnetic_order": "none"}, "notes_on_the_results": {"notes": ["The bands have a gap of 2.01 eV, against a gap of 2.01 eV without spin–orbit coupling.", "Within 0.3 eV of their bottom, the conduction bands have minima at Γ (one valley).", "The sums count the calculated bands' states within 1.2 eV of the band edges, with BoltzTraP2's limit on the Fermi function's argument (fd._FD_XMAX) set to 60. For the second set, our script finds the mean squared velocity at each energy in bins of 0.005 meV, on up to eight randomly shifted k-meshes.", "BoltzTraP2 interpolated the bands from 241 k-points that symmetry leaves distinct, and misses further points near the edges by about 1 meV. The crystal's lattice planes lie up to 8.6 Å apart, so each k-point near a band edge was put on a line of 12 across the zone, at right angles to those planes. As a check, the sums were repeated with lines of half as many, and with a Fourier series that is smoother from one line to the next, each time with other random shifts. That changes the given tables of Seebeck coefficients and conductivities by 5% or less, with a coefficient's size taken as at least 86 μV/K and at most 500. Any that it changes by over 5%, or doesn't give, is null, as is an axis's coefficient wherever its conductivity is. So is any mass or power factor that rests on one, or itself changes by over 10%, or whose best doping isn't settled.", "A Seebeck coefficient is also null where the Fermi level would lie over 0.5 eV beyond the gap, which wasn't calculated."]}, "run_times": {"this_property": ["r²SCAN+SOC single point with band energies, 4 runs (28 atoms, 36 k-points): from 88 s (bands at 19 k-points) to 15 min (bands at 157 k-points) on 16 vCPUs, summing to 26 min.", "BoltzTraP2, band interpolation and Boltzmann transport, 3 runs (28 atoms, 36 bands): from 34 s (241 irreducible k-points) to 40 s (152 irreducible k-points) on 4 vCPUs (Intel Xeon), summing to 1.9 min.", "BoltzTraP2, band interpolation and search for valleys (28 atoms, 36 bands, 90 irreducible k-points): 3 s on 4 vCPUs (Intel Xeon).", "Together these used 7.1 vCPU-hours."]}}